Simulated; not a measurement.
{"formula": "Cd2Sn2SbP3", "space_group": "C2", "property": "point defect", "of": {"defect": "C on Sb's site"}, "method": {"name": "HSE06 supercell at one k-point, with the atoms held where r²SCAN+rVV10 left them after a search in PBEsol, and corrected for its size", "program": "VASP 6.6.1, with our DFT code for the band gap and the permittivities, and pydefect 0.10.1 for the correction"}, "notes": ["Only the nearest neighbours are listed, so longer bonds may be left out.", "A shallow level's depth isn't the hybrid's own, since the model takes its mass and permittivity from the study in r²SCAN."], "caution": "Some of these results are doubtful; see the notes after them.", "values": {"host_band_gap_eV": 0.8, "stable_charges": [0, -1], "transition_levels": [{"charges": "0/-1", "above_valence_band_eV": 0.03, "below_conduction_band_eV": 0.78, "kind": "shallow acceptor"}]}, "structure": {"cell": {"a": 13.273, "b": 6.029, "c": 6.097, "beta": 116.65}, "sites": [["Cd", "4c", 0.1358, 0, 0.8632], ["Sn", "4c", 0.1286, 0.5332, 0.3909], ["Sb", "2a", 0, 0.2603, 0], ["P", "2b", 0, 0.7672, 0.5], ["P", "4c", 0.2505, 0.2739, 0.7393]], "relaxed_in": "r²SCAN+rVV10", "starting_structure": "a calculated one from the Open Quantum Materials Database"}, "ground_state": {"method": "r²SCAN+rVV10", "program": "our DFT code", "energy_above_hull_meV_per_atom": 25, "magnetic_order": "none"}, "notes_on_the_results": {"notes": ["Charges from +1 to −1 were calculated, in a supercell of 48 atoms whose images lie 11.3 Å apart. There, at one mean-value k-point, away from Γ, VASP relaxed ten defect structures with PBEsol, and then, with r²SCAN+rVV10, the best at each charge that the defect held. A relaxation stops, often at its first step in the second functional, once it is predicted to gain under 4 meV more in the first or 8 meV in the second, and that gain is counted. One that runs out of steps may have up to 50 meV left. The size correction (after Kumagai and Oba) uses a static permittivity of 13.3 to 14.7 by axis, from our DFT code's perturbation theory with r²SCAN. That functional gives this crystal a direct gap of only 0.48 eV, so the permittivity is a rough one, from a coarse k-mesh that avoids the points of high symmetry.", "VASP then ran HSE06 on two of the defect's structures and on the perfect cell, with the atoms held. Those are the states that were stable in r²SCAN or might become so, and the hybrid hasn't tested any other charge. The valence-band top is the perfect cell's highest level, moved by r²SCAN's step from its k-point to the true top, and the gap of 0.8 eV is HSE06's by our DFT code. These values leave out spin–orbit coupling, which narrows the ground state's gap by 0.05 eV.", "As the Fermi level rises through the gap, the defect's charge goes from 0 to −1. (0/−1) is shallow: no deeper state of its hole was found, and a hydrogen-like model with a calculated band mass of 0.38 free-electron masses binds it by roughly 0.026 eV. No positive state was found to be stable in the gap.", "Counting from the valence-band top, the study from r²SCAN+rVV10's energies, in the same gap, has (0/−1) shallow, about 0.026 eV from the valence-band top by a hydrogen-like model.", "At a charge of −1, it has 2 Sn at 2.18 Å and 2 Cd at 2.29 Å, where Sb had 2 Sn at 2.77 Å and 2 Cd at 2.78 Å.", "In HSE06 some of the charge is in a band at a charge of 0, so that state is left out.", "These further numbers aren't settled. A state at a charge of 0 isn't counted, since some of the charge is in a band. If it is counted, then by HSE06's own states, at 0 and −1, (0/−1) lies 0.03 eV above the valence-band top. The energy of so spread a hole depends on the cell. At its one k-point, the perfect crystal's highest filled level lies 0.19 eV below the valence-band top, and the hole gains up to 0.10 eV by exchange with itself.", "The remaining notes are on the crystal's structure and ground state.", "In r²SCAN+rVV10, a gap as narrow as this crystal's is often half the real one, or less."], "on_the_method": {"known_error": "Only two deep acceptors' levels were checked, which were 0.06 and 0.13 eV deeper than measured."}}, "run_times": {"this_property": ["Our DFT code, r²SCAN single point, 2 runs (8 atoms): 21 s (50 k-points) and 29 s (200 k-points) on 4 vCPUs.", "Our DFT code, r²SCAN single point with band energies, 2 runs (8 atoms, 120 k-points): 11 s (bands at 5 k-points) and 71 s (bands at 180 k-points) on 4 vCPUs.", "Our DFT code, HSE06 single point with band energies (8 atoms, 75 k-points, bands at 1 k-point): 83 s on 16 vCPUs (AMD EPYC).", "Our DFT code, r²SCAN single point with band energies (8 atoms, 5×5×5 k-mesh, bands at 4 k-points): 10 s on 4 vCPUs (AMD EPYC 9R45).", "Our DFT code, r²SCAN DFPT permittivity and Born charges with their ground state (8 atoms, 48 k-points): 8.2 min on 4 vCPUs (Intel Xeon Platinum 8488C).", "Our DFT code, r²SCAN DFPT Γ-point phonons with their ground state (8 atoms, 48 k-points): 40 min on 4 vCPUs (Intel Xeon 6975P-C).", "pydefect, finite-size charge corrections, 10 runs: 2 to 3 s each on 4 vCPUs (AMD EPYC), summing to 21 s.", "Its runs, timed or not, include those on the perfect crystal, and the semilocal search for the defect's structures."]}}